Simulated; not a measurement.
{"formula": "CsNdHgSe3", "space_group": "Cmcm", "property": "electric field gradients and quadrupole couplings", "method": {"name": "r²SCAN+rVV10", "program": "our DFT code", "known_error": "These runs use's own PAW data, which differ from the ground state's."}, "notes": ["The gradients are for atoms at rest. Vzz is the tensor's principal value of largest size. A coupling is the size of eQVzz/h, for the isotope's tabulated quadrupole moment Q (Stone, IAEA, INDC(NDS)-0833, 2021). A site's number counts its element's sites in the structure's order.", "Spin–orbit coupling is left out, which can move the gradients at and beside Hg. In our tests it moved some heavy elements' by next to nothing, and Bi's in Bi₂Se₃ by over half.", "We haven't compared a gradient at Hg with measurement, so the known error doesn't cover it.", "Any hyperfine field from the 4f moments of Nd is left out.", "The remaining notes are on the crystal's structure and ground state.", "Nd is calculated as trivalent, with its 4f electrons held in the core, so their moment and levels are left out. Its PAW file is pslibrary's, regenerated with an added f projector that was set by agreement with VASP.", "The gap in r²SCAN+rVV10 is typically 20 to 30% too narrow, by our tests.", "With spin–orbit coupling a gap in r²SCAN+rVV10 is usually too narrow, so it needn't be nearer the real one than the gap without.", "The ground state's values with spin–orbit coupling are our DFT code's without it, plus the changes that VASP finds in r²SCAN, since our DFT code can't add it with our PAW files that hold 4f electrons in the core."], "caution": "The crystal's structure or ground state is in some doubt; see the notes after the results.", "structure": {"cell": {"a": 4.34, "b": 15.773, "c": 11.267}, "sites": [["Cs", "4c", 0, 0.2567, 0.25], ["Nd", "4a", 0, 0, 0], ["Hg", "4c", 0, 0.5461, 0.25], ["Se", "4c", 0, 0.9381, 0.25], ["Se", "8f", 0, 0.3742, 0.5471]], "relaxed_in": "r²SCAN+rVV10", "starting_structure": "a measured one from the Crystallography Open Database"}, "values": {"sites": {"Cs": {"Vzz_1e21_V_per_m2": 3.93, "asymmetry": 0.01, "isotope": "133Cs", "quadrupole_coupling_size_MHz": 0.326, "highest_NQR_line_MHz": 0.07}, "Nd": {"Vzz_1e21_V_per_m2": null}, "Hg": {"Vzz_1e21_V_per_m2": -18.9, "asymmetry": 0.27, "Vzz_axis": "along c", "isotope": "201Hg", "quadrupole_coupling_size_MHz": 177, "highest_NQR_line_MHz": 89.4}, "Se1": {"Vzz_1e21_V_per_m2": -14.9, "asymmetry": 0.74}, "Se2": {"Vzz_1e21_V_per_m2": 27.1, "asymmetry": 0.03}}}, "ground_state": {"method": "r²SCAN+rVV10", "program": "our DFT code", "energy_above_hull_meV_per_atom": 0, "magnetic_order_without_4f_moments": "none"}, "notes_on_the_results": {"notes": ["In 10²¹ V/m², Vzz comes out as +5.51 (asymmetry 0.28) at Nd. That isn't given as a value, since the 4f electrons are frozen as a round shell, which leaves out their own gradient.", "The remaining notes are on the crystal's structure and ground state.", "The ground state's band edges weren't searched for again with spin–orbit coupling, so its gap with that may be too wide."]}, "run_times": {"this_property": ["Our DFT code, r²SCAN+rVV10 single point with electric field gradients (12 atoms, 120 k-points): 38 s on 4 vCPUs (Intel Xeon)."]}}